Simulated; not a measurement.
{"formula": "Y4Ag3Al", "space_group": "P4/mmm", "property": "electric field gradients and quadrupole couplings", "method": {"name": "r²SCAN", "program": "dft", "known_error": "In our tests on 74 crystals, 83 quadrupole couplings of various elements lay typically 10% from the measured ones, and within 25% four times in five, though small ones can be far off."}, "notes": ["The gradients are for atoms at rest. Vzz is the tensor's principal value of largest size. A coupling is the size of eQVzz/h, for the isotope's tabulated quadrupole moment Q (Stone, IAEA, INDC(NDS)-0833, 2021). A site's number counts its element's sites in the structure's order."], "values": {"sites": {"Y1": {"Vzz_1e21_V_per_m2": -1.88, "asymmetry": 0.0}, "Y2": {"Vzz_1e21_V_per_m2": 0.06, "asymmetry": 0.0}, "Ag1": {"Vzz_1e21_V_per_m2": 0.83, "asymmetry": 0.0}, "Ag2": {"Vzz_1e21_V_per_m2": null}, "Al": {"Vzz_1e21_V_per_m2": -1.13, "asymmetry": 0.0, "Vzz_axis": "along c", "isotope": "27Al", "quadrupole_coupling_size_MHz": 4.0, "highest_NQR_line_MHz": 1.2}}}, "structure": {"cell": {"a": 3.608, "c": 14.619}, "sites": [["Y", "2g", 0, 0, 0.125], ["Y", "2g", 0, 0, 0.3747], ["Ag", "1c", 0.5, 0.5, 0], ["Ag", "2h", 0.5, 0.5, 0.2511], ["Al", "1d", 0.5, 0.5, 0.5]], "relaxed_in": "r²SCAN", "starting_structure": "a calculated one from the Alexandria database"}, "ground_state": {"method": "r²SCAN", "program": "dft", "energy_above_hull_meV_per_atom": 6, "magnetic_order": "none"}, "notes_on_the_results": {"notes": ["In 10²¹ V/m², Vzz comes out as +0.27 (asymmetry 0.00) at Ag2. That isn't given as a value, since it changes much with the k-points.", "By Löwdin's projections, Al's p orbital along the axis of Vzz holds 0.95 electrons, and the two across it 0.78 each on average. These counts move charge from anions to cations, so they compare only between sites with like neighbours, and to about 0.03 electron. In our tests an imbalance of under 0.2 electron followed the gradient poorly.", "At Y1, Y2 and Ag1, a coarser mesh of k-points may change the gradient by up to a quarter, or by 0.04 × 10²¹ V/m² where it is small."]}, "run_times": {"this_property": ["r²SCAN single point with electric field gradients (8 atoms, 2,048 k-points): 12 s on 16 vCPUs (AMD EPYC).", "r²SCAN single point with electric field gradients (8 atoms, 972 k-points): 27 s on 4 vCPUs (AMD EPYC).", "r²SCAN single point (8 atoms, 484 k-points): 21 s on 4 vCPUs (AMD EPYC).", "Together these used 6.4 vCPU-minutes."]}}